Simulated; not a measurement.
{"formula": "NaAlGe", "space_group": "P4/nmm", "property": "the elastic constants, and the bulk, shear and Young's moduli, in HSE06+D3", "method": {"name": "small strains in HSE06, starting from the crystal as relaxed in HSE06+D3", "program": "dft", "run_in": "HSE06+D3", "as_run": ["The DFT code strained the relaxed crystal in HSE06+D3. Its stresses are corrected for a coarse k-mesh by runs of r²SCAN+rVV10. r²SCAN+rVV10 has next to no gap there, so a second coarse mesh checks that correction."], "in_general": "The crystal is relaxed in HSE06, with D3 dispersion if its ground state is in HSE06+D3 or has layers, chains or molecules, and strained slightly along each independent direction, in its magnetic order. Each cell's atoms are relaxed on a coarse k-mesh, and r²SCAN's change of stress on a fine one corrects for that, except in magnetic, correlated or nearly gapless insulators. The moduli are Hill's means at 0 K. The DFT code relaxes the crystal and each strained cell's atoms, and gives the stresses. Our own scripts combine them and fit the constants.", "caveats": ["Those differ slightly, which adds to the error of any difference between the runs, and can by itself fail a check."]}, "notes": ["The DFT code strained the relaxed crystal in HSE06+D3. Its stresses are corrected for a coarse k-mesh by runs of r²SCAN+rVV10. r²SCAN+rVV10 has next to no gap there, so a second coarse mesh checks that correction."], "structure": {"origin_choice": 2, "cell": {"a": 4.087, "c": 7.158}, "sites": [["Na", "2c", 0.25, 0.25, 0.3635], ["Al", "2a", 0.75, 0.25, 0], ["Ge", "2c", 0.25, 0.25, 0.7813]], "relaxed_in": "HSE06+D3", "starting_structure": "a measured one from the Crystallography Open Database"}, "values": {"bulk_modulus_in_HSE06+D3_in_GPa": 49, "shear_modulus_in_HSE06+D3_in_GPa": 29, "Young's_modulus_in_HSE06+D3_in_GPa": 73}, "notes_on_the_results": {"notes": ["Elastic constants in GPa (atoms relaxed under strains of about 2%, x along a and y in the plane of a and b): C₁₁ = 112, C₁₂ = 24.8, C₁₃ = 20.9, C₃₃ = 85.4, C₄₄ = 23.1, C₆₆ = 23.3.", "A polycrystal, by Hill's mean: bulk modulus 48.8 GPa, shear modulus 29.0 GPa, Young's modulus 72.6 GPa, Poisson's ratio 0.25.", "With 128 k-points on the coarse mesh in place of 108, the bulk and shear moduli are 48.7 and 29.0 GPa, and single strains' stiffnesses move by up to 1%.", "Held at HSE06+D3's lattice and not its own, and with its atoms relaxed, r²SCAN+rVV10 gives a bulk modulus of 53.8 GPa and a shear modulus of 31.3 GPa."], "on_the_method": {"caveats": ["With 128 k-points on the coarse mesh in place of 108, the bulk and shear moduli are 48.7 and 29.0 GPa, and single strains' stiffnesses move by up to 1%."]}}, "run_times": {"this_calculation": ["r²SCAN+rVV10 relaxation in a fixed cell for the elastic constants, 5 runs (6 atoms, 2,890 k-points): from 15 s to 70 s (both of those: 3 steps) on 16 vCPUs, summing to 3.8 min.", "HSE06+D3 relaxation in a fixed cell for the elastic constants, 4 runs (6 atoms, 108 k-points): from 18 s (1 step) to 4.6 min (6 steps) on 16 vCPUs (AMD EPYC), summing to 7.6 min.", "r²SCAN+rVV10 single point for the elastic constants, 8 runs (6 atoms): from 5 s (108 k-points) to 7 s (128 k-points) on 4 vCPUs (AMD EPYC), summing to 52 s.", "r²SCAN+rVV10 single point for the elastic constants, 4 runs (6 atoms, 2,890 k-points): 8 to 12 s each on 16 vCPUs (AMD EPYC), summing to 41 s.", "HSE06+D3 single point for the elastic constants, 4 runs (6 atoms, 128 k-points): 32 to 46 s each on 16 vCPUs (AMD EPYC), summing to 2.6 min.", "Together these used 4.0 vCPU-hours."]}}